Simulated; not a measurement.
{"formula": "Ba4TiIr2O10", "space_group": "Cmc2_1", "property": "band gap", "method": {"name": "HSE06, without phonons or spin–orbit coupling, but for the values that name the coupling", "program": "dft", "known_error": "We have no test on such crystals, and in our tests on nine compounds of Pd, Pt or Ir without moments, none an oxide, fluoride or chloride, HSE06 missed the measured gap by 0.3 eV on average, either way."}, "notes": ["In our tests on eight semiconductors of Ru or Ir, HSE06's gaps were 0.3 eV wider than measured on average, and r²SCAN's were the nearer in six.", "The change that spin–orbit coupling makes to the gap is from HSE06 made self-consistent with it.", "Coordinates of k are in the reciprocal axes of the conventional cell."], "structure": {"cell": {"a": 5.8, "b": 13.322, "c": 13.097}, "sites": [["Ba", "4a", 0, 0.0108, 0], ["Ba", "4a", 0, 0.214, 0.2473], ["Ba", "4a", 0, 0.281, 0.5255], ["Ba", "4a", 0, 0.4878, 0.779], ["Ti", "4a", 0, 0.386, 0.0444], ["Ir", "4a", 0, 0.1274, 0.7404], ["Ir", "4a", 0, 0.2455, 0.8856], ["O", "4a", 0, 0.0185, 0.2316], ["O", "4a", 0, 0.2137, 0.0343], ["O", "4a", 0, 0.2849, 0.7338], ["O", "4a", 0, 0.4802, 0.5352], ["O", "8b", 0.2209, 0.3554, 0.9232], ["O", "8b", 0.2362, 0.1347, 0.8551], ["O", "8b", 0.248, 0.3716, 0.1357]], "relaxed_in": "r²SCAN", "starting_structure": "a guess, made by putting other elements into another crystal's structure, and relaxing or resizing it with learned potentials"}, "values": {"band_gap_eV": 1.65, "gap_type": "direct", "valence_top_at": "zone-boundary point k = (0, 1, 0)", "conduction_bottom_at": "zone-boundary point k = (0, 1, 0)", "least_direct_gap_eV": 1.65, "band_gap_with_spin_orbit_eV": 1.67, "gap_type_with_spin_orbit": "indirect, but nearly direct", "least_direct_gap_with_spin_orbit_eV": 1.69}, "ground_state": {"method": "r²SCAN", "program": "dft", "energy_above_hull_meV_per_atom": 0, "band_gap_eV": 0.59, "band_gap_with_spin_orbit_eV": 0.61, "magnetic_order": "none"}, "notes_on_the_results": {"notes": ["The valence bands are as high at the zone-boundary point k = (0.5, 0.5, 0), to within 0.01 eV."]}, "run_times": {"this_property": ["HSE06 single point with band energies (34 atoms, 30 k-points, bands at 6 k-points): 52 s on 32 vCPUs (AMD EPYC).", "HSE06 single point with band energies (34 atoms, 12 k-points, bands at 2 k-points): 38 s on 16 vCPUs (AMD EPYC).", "HSE06+SOC single point with band energies (34 atoms, 12 k-points, bands at 2 k-points): 3.6 min on 32 vCPUs (AMD EPYC).", "Together these used 2.6 vCPU-hours."]}}